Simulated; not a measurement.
{"formula": "TmVO3", "space_group": "Pnma", "property": "band gap", "method": {"name": "HSE06, without phonons or spin–orbit coupling", "program": "our DFT code", "known_error": "In our tests on seven magnetic oxides of Ti or V, HSE06's gap was 0.9 to 2.2 eV wider than the measured one."}, "notes": ["Real 4f levels can lie within the gap, and absorb light below it.", "Excitations within a partly filled d shell can absorb light far below this gap.", "Coordinates of k are in the reciprocal axes of the conventional cell.", "The remaining notes are on the crystal's structure and ground state.", "Tm is calculated as trivalent, with its 4f electrons held in the core, so their moment and levels are left out. Its PAW file is pslibrary's, regenerated with an added f projector that was set by agreement with VASP.", "Tm's empty 4f level may really lie below the conduction band, and narrow the gap.", "r²SCAN+U can choose the wrong magnetic order, or give one to a crystal that really has none."], "values": {"band_gap_eV": 2.89, "gap_type": "indirect", "valence_top_at": "zone-boundary point k = (0.5, 0, 0.5)", "conduction_bottom_at": "Γ", "least_direct_gap_eV": 2.93, "least_direct_gap_at": "zone-boundary point k = (0.5, 0, 0.5)", "sizes_of_the_largest_moments_within_atomic_spheres_μB": {"V": 1.48}}, "measured": ["Measured: ordered moment 1.2 μB (distorted perovskite, for V, 4.2 K, neutron diffraction)."], "structure": {"cell": {"a": 5.566, "b": 7.488, "c": 5.223}, "sites": [["Tm", "4c", 0.0742, 0.25, 0.4745], ["V", "4a", 0, 0, 0], ["O", "4c", 0.4556, 0.25, 0.6237], ["O", "8d", 0.1991, 0.5622, 0.6826]], "relaxed_in": "r²SCAN+U (U = 1 eV on V)", "starting_structure": "a calculated one from the Materials Project"}, "ground_state": {"method": "r²SCAN+U", "program": "our DFT code", "energy_above_hull_meV_per_atom": 0, "band_gap_eV": 1.43, "magnetic_order_without_4f_moments": "antiferromagnetic"}, "run_times": {"this_property": ["Our DFT code, HSE06 single point with band energies (20 atoms, 32 k-points, bands at 4 k-points, spin-polarised): 3.9 min on 16 vCPUs (AMD EPYC)."]}}